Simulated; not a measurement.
{"formula": "CsVOF4", "space_group": "Pnma", "property": "spin–orbit splittings at the band edges", "method": {"name": "r²SCAN with spin–orbit coupling", "program": "dft", "known_error": "In our tests on 11 semiconductors with no atom heavier than tellurium, r²SCAN's split-off energies were typically 5% under the measured ones (in Carrier and Wei, arXiv:cond-mat/0403409), while its gaps are usually too narrow, and its spin splittings have had only one test against measurement (Sakano et al., arXiv:1205.3005)."}, "notes": ["The bands, and so the gap, were made self-consistent with spin–orbit coupling, with no atom moved.", "The crystal has an inversion, which with time reversal keeps every level twofold, so no band's spins are split.", "Coordinates of k are in the reciprocal axes of the conventional cell.", "The remaining notes are on the crystal's structure and ground state.", "In a chromate or an alkali metal's vanadate, the gap in r²SCAN can be too wide, as four were by 15 to 23% in our tests."], "caution": "The crystal's structure or ground state is in some doubt; see the notes after the results.", "structure": {"cell": {"a": 5.556, "b": 6.275, "c": 13.956}, "sites": [["Cs", "4c", 0.0087, 0.25, 0.1288], ["V", "4c", 0.5256, 0.25, 0.8564], ["O", "4c", 0.2597, 0.25, 0.5798], ["F", "4c", 0.1565, 0.25, 0.7646], ["F", "4c", 0.2934, 0.25, 0.9455], ["F", "8d", 0.0219, 0.0318, 0.3372]], "relaxed_in": "r²SCAN", "starting_structure": "a measured one from the Crystallography Open Database"}, "values": {"r²SCAN_gap_without_the_coupling_eV": 3.92, "r²SCAN_gap_with_the_coupling_eV": 3.92, "valence_top_at": "Γ", "conduction_bottom_at": "near k = (0, 0.42, 0)", "valence_spin_splitting_meV": 0, "valence_spin_splitting_coefficient_α_eV_Å": 0, "conduction_spin_splitting_meV": 0, "conduction_spin_splitting_coefficient_α_eV_Å": 0}, "ground_state": {"method": "r²SCAN", "program": "dft", "energy_above_hull_meV_per_atom": 0, "magnetic_order": "none"}, "notes_on_the_results": {"notes": ["Without the coupling, neither edge is a threefold level that lies clear of the other bands, so no split-off energy is given.", "The remaining notes are on the crystal's structure and ground state.", "The crystal's relaxation moved far from the starting structure."]}, "run_times": {"this_property": ["r²SCAN+SOC single point with band energies (28 atoms, 24 k-points, with a search for the band edges over many further k-points): 23 s on 16 vCPUs (AMD EPYC)."]}}